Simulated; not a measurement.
{"formula": "InNbO4", "space_group": "C2/m", "property": "band gap", "method": {"name": "HSE06, without phonons or spin–orbit coupling, but for the values that name the coupling", "program": "dft"}, "notes": ["HSE06's band edges were sought on its k-mesh, at points where the ground state's bands lie at or near their edges, and where its own levels pointed to a narrower gap. So a place that symmetry doesn't fix is usually taken from those bands, and is only rough.", "Coordinates of k are in the reciprocal axes of the conventional cell."], "caution": "The crystal's structure or ground state is in some doubt; see the notes after the results.", "values": {"band_gap_eV": 5.06, "gap_type": "indirect", "valence_top_at": "near k = (0, 0.51, 0)", "conduction_bottom_at": "zone-boundary point k = (1, 0, 0)", "least_direct_gap_eV": 5.38, "least_direct_gap_at": "near k = (1, 0.34, −0.5)", "band_gap_with_spin_orbit_eV": 5.06}, "structure": {"cell": {"a": 13.252, "b": 3.89, "c": 6.967, "beta": 107.35}, "sites": [["In", "4i", 0.1942, 0, 0.2986], ["Nb", "4i", 0.0985, 0, 0.7177], ["O", "4i", 0.0502, 0, 0.3695], ["O", "4i", 0.1312, 0, 0.9877], ["O", "4i", 0.2468, 0, 0.6472], ["O", "4i", 0.3731, 0, 0.3051]], "relaxed_in": "r²SCAN", "starting_structure": "a calculated one from the Open Quantum Materials Database"}, "ground_state": {"method": "r²SCAN", "program": "dft", "energy_above_hull_meV_per_atom": 45, "band_gap_eV": 3.99, "magnetic_order": "none"}, "notes_on_the_results": {"notes": ["Spin–orbit coupling doesn't change the gap in r²SCAN on this structure, and so is taken not to change HSE06's.", "The remaining notes are on the crystal's structure and ground state.", "The crystal lies 45 meV per atom above another structure of this formula, a measured one (COD 1524100) in space group P2/c."], "on_the_method": {"known_error": "In our tests on 35 oxides of early transition metals to which it gave over 4 eV, HSE06's gap was always wider than the measured one, mostly an edge of absorption, by 1.0 eV on average."}}, "run_times": {"this_property": ["HSE06 single point with band energies (12 atoms, 36 k-points, bands at 5 k-points): 13 s on 16 vCPUs (AMD EPYC).", "r²SCAN+SOC single point with band energies (12 atoms, 72 k-points, with a search for the band edges over many further k-points): 11 s on 16 vCPUs (AMD EPYC).", "Together these used 6.4 vCPU-minutes.", "Of these, the runs added for a study of the band edges with spin–orbit coupling (methods run: r²SCAN+SOC) used 2.9 vCPU-minutes.", "A calculation may also rest on runs that weren't added for it."]}}